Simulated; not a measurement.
{"formula": "HfTiNbAu", "space_group": "P4mm", "property": "Bader charges", "method": {"name": "r²SCAN, with Bader's analysis of the density", "program": "our DFT code", "known_error": "In our tests on over 100 crystals, our DFT code's and VASP's mean charges of an element differed by 0.01 e in the median, and by about 0.3 e at most, in perchlorates, where our DFT code's match a calculation with all the electrons."}, "notes": ["A Bader charge is not an oxidation state: in a salt it's usually smaller, and in an alloy it also counts how the atoms share the space.", "Our own script averages the atoms' charges, and gives any maximum of the density on a bond between two like atoms of a non-metal or metalloid to those atoms.", "Electrons between the atoms, as in an electride, count as an atom's unless the density has a maximum there.", "The values leave out spin–orbit coupling."], "structure": {"cell": {"a": 3.346, "c": 6.525}, "sites": [["Hf", "1a", 0, 0, 0], ["Ti", "1a", 0, 0, 0.4866], ["Nb", "1b", 0.5, 0.5, 0.2605], ["Au", "1b", 0.5, 0.5, 0.7381]], "relaxed_in": "r²SCAN", "starting_structure": "a calculated one from the Alexandria database"}, "values": {"mean_charges_e": {"Hf": 1.05, "Ti": 1.02, "Nb": -0.51, "Au": -1.56}, "mean_basin_volumes_Å3": {"Hf": 15.8, "Ti": 12.0, "Nb": 20.6, "Au": 24.6}}, "ground_state": {"method": "r²SCAN", "program": "our DFT code", "energy_above_hull_meV_per_atom": 66, "magnetic_order": "none"}, "run_times": {"this_property": ["Our DFT code, r²SCAN single point with Bader charges (4 atoms, 2,744 k-points): 34 s on 4 vCPUs (AMD EPYC)."]}}